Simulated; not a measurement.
{"material": "amorphous SiO₂/largely crystalline HfO₂ with an oxide layer of C, at 10.9×10¹⁴ cations/cm²", "family": "thinner and thicker dipole layers between amorphous silica and largely crystalline hafnia", "design": {"dopant": "C", "codopant": null, "share": 50, "cations": 12}, "added_cations_1e14_per_cm2": {"C": 10.88}, "method": "Learned potentials made this structure. NEP89 quenched the two films, and PET-MAD relaxed them, and then, with every mass set to 25 u, melted the middle of the stack at 5000 K, held it at 3200 K for 4.5 ps, cooled it to 1400 K in 9 ps and then to 100 K, and relaxed it. r²SCAN at 500 eV (PAW, Γ point, dipole correction) then relaxed it for up to 12 steps, towards 0.12 eV/Å. Atoms tagged 0 stayed where the potentials put them, and those tagged 2 moved as one body. The undoped stacks' and crystalline oxides' values were calculated beforehand in the DFT code, with the same PAW files. A threshold shift is the vacuum step of a blank, which is the same stack with a layer of HfO₂, less this stack's. In trials with C alone, at eight cations a cell, no chain of bonds joined the silica to the hafnia in 12 of 16 cells. The shift of such a cell is that of two separate faces with the oxide between them, and not of a bonded gate stack. About half of the carbon was free CO₂. The blank's layer has as many cations as this one. What HSE06 adds to the blank is taken from a blank with eight. No cell was tested for whether bonds still join the silica to the hafnia.", "check_against_measurements": "At this dose the method failed its check. With La, Al and Y, mean shifts from the blank were 0.37 V off, where predicting no shift gives 0.29, though the three came out in the measured order. From the stack with no layer, which wasn't the check's zero, they were 0.20 V off. The measured values were interpolated or scaled from other doses, and the other elements and quantities are unchecked at this one. No measured shift was compared for C.", "limits": "There is no silicon channel, gate metal or fixed charge, and the layer was put at the interface by hand. The potentials have no explicit long-range electrostatics. PET-MAD's energies favour large dipoles more than r²SCAN's do, so it probably exaggerates differences between layers. The slab's free faces can set its gap. The melt's height is fixed by an assumed volume for each oxide, which the added thickness mostly repeats.", "note": "This is one small glass. Its step scatters from glass to glass by 0.6 to 1.2 V, depending on the layer, so only the mean of many is a prediction. A state's shares are as the DFT code divides it among the atoms, and another division would give other shares.", "zero_of_the_shifts": "The blank only adds HfO₂ to HfO₂, which should shift nothing, yet its vacuum step lies 0.41 ± 0.05 V from that of the stack with no layer, for an unknown cause. So the zero of these shifts is unsure by about that much, and those from the blank were mostly more negative than the measured ones.", "r2SCAN": {"vacuum_step_hafnia_less_silica_eV": -0.544, "slab_gap_eV": 4.359, "highest_filled_state_shares": {"O": 0.95, "Si": 0.0, "Hf": 0.05, "C": 0.0}, "lowest_empty_state_shares": {"O": 0.42, "Si": 0.0, "Hf": 0.46, "C": 0.12}, "threshold_shift_V": -1.288, "largest_force_left_eV_per_angstrom": 1.461, "dopants": {"C": {"effective_coordination_number": 2.24, "oxygen_bond_angstrom": 1.188, "share_of_its_oxygens_on_Si": 0.0, "share_of_its_oxygens_on_Hf": 0.33}}, "Si_O_Si_bridges": 48, "oxygens_on_one_Si": 0, "O_O_bonds": 0}, "structure_from_the_learned_potentials": {"cell_angstrom": [10.5, 10.5, 32.0], "elements": "O Si O Si O O O Si Si Si Si O O O O O O O Si O O O O O O O O Si Si O O O Si Si Si Si O O O O O Si O Si Si O O Si O O O Si Si Si O O Si O O O O O O O O O O Si Si O O Si O O O Hf Hf O O O O Hf Hf O O Hf O O O Hf Hf O Hf O O O O O O Hf Hf Hf O Hf Hf O O O O O O O O O Hf Hf Hf O O O O Hf Hf O O O Hf O O Hf O Hf Hf O Hf O O O O Hf O O O O O O O C O O O C O O O O C C O C O O O C O O C O O C C O C O O O O C O C", "tags": "000111001000100001110011001000101100001100001110000111111100111110111110122111221122221221111121112222111211111111122221222222111121212122122222111111111111111111111111111111111111", "positions_angstrom": [[5.39, 8.342, 5.688], [2.246, 3.444, 5.772], [2.34, 6.485, 7.756], [2.389, 8.995, 11.385], [9.044, 5.312, 10.499], [6.229, 9.31, 12.482], [1.194, 2.421, 5.055], [0.856, 8.887, 6.271], [7.71, 4.611, 9.916], [4.861, 2.137, 6.387], [2.404, 6.354, 6.127], [0.125, 1.775, 7.38], [9.771, 9.42, 10.128], [1.341, 10.381, 5.833], [5.27, 7.155, 8.004], [6.27, 3.005, 6.399], [5.158, 4.375, 8.247], [3.094, 3.846, 9.621], [1.74, 1.375, 11.048], [5.609, 6.747, 12.497], [3.773, 2.955, 5.48], [7.704, 4.504, 8.282], [8.78, 10.007, 12.483], [3.837, 5.04, 11.752], [3.962, 6.274, 5.758], [1.108, 8.76, 7.868], [2.379, 8.082, 10.032], [6.443, 4.4, 7.251], [5.823, 9.786, 6.302], [7.312, 9.922, 5.713], [7.405, 10.43, 10.282], [1.628, 7.661, 5.532], [5.455, 5.282, 11.814], [6.405, 2.691, 11.469], [0.986, 2.712, 8.36], [5.941, 8.342, 8.859], [6.418, 5.698, 6.259], [5.719, 9.681, 7.931], [2.709, 0.075, 11.109], [0.9, 8.948, 12.071], [4.353, 1.982, 7.938], [0.433, 1.247, 5.876], [5.031, 0.62, 5.828], [8.786, 10.09, 6.266], [10.172, 9.936, 11.63], [5.245, 8.333, 10.302], [3.619, 8.476, 12.316], [1.553, 7.498, 8.77], [9.752, 8.802, 6.003], [9.444, 0.815, 5.414], [1.853, 4.984, 5.437], [2.629, 4.152, 11.14], [0.072, 5.198, 9.983], [5.178, 8.216, 11.92], [0.286, 0.945, 11.632], [2.348, 2.686, 11.824], [7.291, 10.393, 11.912], [5.189, 2.554, 10.376], [0.121, 3.906, 9.007], [8.699, 10.322, 7.881], [7.571, 8.203, 9.01], [6.366, 5.398, 10.449], [6.028, 3.915, 12.505], [0.303, 6.626, 9.28], [1.559, 1.724, 9.487], [2.088, 3.343, 7.371], [1.233, 4.989, 11.116], [8.4, 9.592, 9.284], [4.446, 3.161, 9.051], [7.686, 3.124, 10.575], [6.73, 1.361, 12.315], [5.295, 6.881, 6.402], [0.752, 7.578, 23.3], [7.75, 0.542, 26.941], [7.422, 9.292, 25.128], [1.997, 6.395, 22.237], [9.875, 9.405, 22.83], [3.444, 4.845, 22.4], [10.191, 0.547, 26.89], [4.894, 9.299, 24.932], [0.372, 2.359, 22.034], [9.152, 2.346, 22.995], [1.06, 4.042, 25.417], [2.5, 4.041, 26.943], [4.941, 7.547, 26.89], [8.896, 5.793, 26.517], [5.922, 4.073, 23.31], [7.75, 4.042, 26.945], [2.173, 2.292, 25.129], [5.251, 2.248, 22.773], [9.268, 5.774, 23.036], [8.645, 0.455, 23.009], [5.256, 5.89, 22.562], [6.229, 9.502, 21.18], [2.5, 0.542, 26.943], [9.503, 4.785, 13.841], [10.161, 7.006, 13.942], [4.31, 6.976, 17.776], [7.422, 2.294, 25.13], [3.645, 5.792, 26.518], [3.646, 9.291, 26.517], [6.31, 4.044, 25.418], [4.267, 0.919, 14.962], [0.292, 4.048, 20.736], [8.826, 7.558, 20.554], [2.172, 9.292, 25.128], [3.488, 2.213, 21.873], [3.643, 7.326, 22.966], [6.254, 2.409, 21.123], [1.836, 10.119, 20.068], [1.766, 2.737, 20.059], [8.686, 7.74, 22.644], [0.673, 4.756, 22.844], [1.96, 5.309, 20.439], [1.841, 1.145, 21.499], [1.059, 0.543, 25.418], [8.896, 2.293, 26.518], [10.191, 4.048, 26.887], [10.145, 2.3, 24.933], [7.404, 5.724, 21.689], [7.751, 7.542, 26.942], [1.06, 7.543, 25.415], [8.896, 9.292, 26.517], [2.5, 7.541, 26.941], [10.144, 9.302, 24.931], [10.144, 5.801, 24.932], [4.908, 9.02, 22.807], [10.025, 4.515, 18.814], [5.73, 0.423, 23.319], [3.401, 3.964, 20.563], [2.172, 5.791, 25.128], [7.088, 4.124, 20.517], [6.31, 7.543, 25.417], [6.959, 7.957, 19.739], [6.309, 0.542, 25.416], [1.037, 0.197, 23.125], [7.423, 5.792, 25.131], [10.191, 7.548, 26.888], [9.168, 6.58, 18.678], [3.645, 2.292, 26.519], [4.895, 2.298, 24.934], [4.94, 4.047, 26.89], [4.941, 0.544, 26.889], [4.894, 5.801, 24.933], [5.04, 0.137, 18.479], [4.314, 2.304, 18.847], [8.531, 4.066, 23.684], [6.112, 8.373, 20.59], [9.853, 9.157, 20.835], [7.822, 4.813, 18.739], [2.135, 0.385, 14.22], [9.838, 5.894, 13.894], [10.402, 1.761, 17.458], [1.418, 7.726, 17.143], [4.027, 4.324, 15.351], [5.189, 4.901, 20.556], [7.923, 0.836, 18.335], [4.678, 1.212, 18.658], [8.262, 10.262, 18.086], [1.948, 8.753, 17.089], [5.751, 8.368, 15.481], [3.252, 9.773, 21.673], [7.556, 1.915, 18.57], [2.414, 9.219, 20.794], [7.355, 6.753, 15.923], [10.029, 6.033, 21.119], [0.356, 2.639, 16.853], [0.821, 3.502, 16.236], [2.496, 9.774, 17.029], [3.11, 4.802, 14.823], [3.204, 0.646, 14.59], [8.862, 3.372, 21.144], [3.944, 5.921, 18.043], [5.113, 7.647, 20.979], [2.17, 8.005, 20.728], [6.158, 7.566, 23.367], [2.201, 5.289, 14.299], [9.028, 5.317, 18.716], [3.579, 4.842, 18.296], [6.557, 7.564, 15.702]]}, "structure_after_r2SCAN": {"cell_angstrom": [10.5, 10.5, 32.0], "elements": "O Si O Si O O O Si Si Si Si O O O O O O O Si O O O O O O O O Si Si O O O Si Si Si Si O O O O O Si O Si Si O O Si O O O Si Si Si O O Si O O O O O O O O O O Si Si O O Si O O O Hf Hf O O O O Hf Hf O O Hf O O O Hf Hf O Hf O O O O O O Hf Hf Hf O Hf Hf O O O O O O O O O Hf Hf Hf O O O O Hf Hf O O O Hf O O Hf O Hf Hf O Hf O O O O Hf O O O O O O O C O O O C O O O O C C O C O O O C O O C O O C C O C O O O O C O C", "tags": "000111001000100001110011001000101100001100001110000111111100111110111110122111221122221221111121112222111211111111122221222222111121212122122222111111111111111111111111111111111111", "positions_angstrom": [[5.39, 8.342, 5.688], [2.246, 3.444, 5.772], [2.34, 6.485, 7.756], [2.39, 8.994, 11.383], [9.047, 5.3, 10.503], [6.224, 9.318, 12.475], [1.194, 2.421, 5.055], [0.856, 8.887, 6.271], [7.709, 4.608, 9.917], [4.861, 2.137, 6.387], [2.404, 6.354, 6.127], [0.125, 1.775, 7.38], [9.773, 9.418, 10.132], [1.341, 10.381, 5.833], [5.27, 7.155, 8.004], [6.27, 3.005, 6.399], [5.158, 4.375, 8.247], [3.098, 3.846, 9.608], [1.748, 1.372, 11.041], [5.597, 6.749, 12.483], [3.773, 2.955, 5.48], [7.704, 4.504, 8.282], [8.787, 10.025, 12.485], [3.815, 5.058, 11.738], [3.962, 6.274, 5.758], [1.108, 8.76, 7.868], [2.372, 8.071, 10.039], [6.443, 4.4, 7.251], [5.823, 9.786, 6.302], [7.312, 9.922, 5.713], [7.416, 10.438, 10.289], [1.628, 7.661, 5.532], [5.434, 5.285, 11.808], [6.395, 2.695, 11.478], [0.986, 2.712, 8.36], [5.941, 8.342, 8.859], [6.418, 5.698, 6.259], [5.719, 9.681, 7.931], [2.708, 0.065, 11.082], [0.906, 8.958, 12.09], [4.353, 1.982, 7.938], [0.433, 1.247, 5.876], [5.031, 0.62, 5.828], [8.786, 10.09, 6.266], [10.175, 9.936, 11.633], [5.242, 8.334, 10.299], [3.619, 8.472, 12.311], [1.553, 7.498, 8.77], [9.752, 8.802, 6.003], [9.444, 0.815, 5.414], [1.853, 4.984, 5.437], [2.63, 4.144, 11.124], [0.074, 5.195, 9.985], [5.178, 8.22, 11.913], [0.3, 0.942, 11.638], [2.362, 2.68, 11.806], [7.296, 10.399, 11.918], [5.188, 2.551, 10.376], [0.121, 3.906, 9.007], [8.699, 10.322, 7.881], [7.57, 8.21, 9.017], [6.37, 5.395, 10.456], [5.992, 3.916, 12.502], [0.306, 6.621, 9.281], [1.562, 1.724, 9.483], [2.088, 3.343, 7.371], [1.232, 4.974, 11.114], [8.402, 9.597, 9.288], [4.45, 3.158, 9.049], [7.68, 3.127, 10.588], [6.731, 1.366, 12.32], [5.295, 6.881, 6.402], [0.915, 6.779, 23.094], [7.919, -0.237, 26.758], [7.591, 8.513, 24.945], [2.241, 5.707, 21.988], [10.148, 8.67, 22.638], [3.669, 4.14, 22.174], [10.36, -0.232, 26.707], [5.062, 8.519, 24.748], [0.587, 1.616, 21.839], [9.2, 1.602, 22.595], [1.228, 3.263, 25.234], [2.668, 3.262, 26.76], [5.109, 6.767, 26.707], [9.065, 5.013, 26.334], [6.083, 3.313, 23.196], [7.919, 3.263, 26.762], [2.342, 1.513, 24.946], [5.559, 1.48, 22.644], [9.546, 5.079, 22.778], [8.929, -0.342, 22.89], [5.506, 5.11, 22.436], [6.405, 8.668, 20.954], [2.669, -0.238, 26.76], [9.066, 4.792, 13.73], [9.146, 7.09, 13.398], [4.554, 6.397, 17.793], [7.591, 1.514, 24.946], [3.813, 5.012, 26.335], [3.814, 8.511, 26.333], [6.478, 3.264, 25.235], [4.836, 1.294, 15.25], [0.626, 3.352, 20.502], [9.254, 6.969, 20.202], [2.341, 8.513, 24.945], [3.865, 1.459, 21.62], [3.856, 6.596, 22.796], [7.118, 1.669, 21.455], [2.149, 9.466, 19.861], [2.073, 1.99, 19.871], [8.93, 7.042, 22.236], [0.94, 4.08, 22.534], [2.28, 4.63, 20.171], [2.113, 0.449, 21.375], [1.228, -0.237, 25.234], [9.065, 1.513, 26.335], [10.36, 3.268, 26.704], [10.314, 1.52, 24.75], [7.619, 4.882, 21.606], [7.92, 6.763, 26.759], [1.229, 6.763, 25.232], [9.064, 8.513, 26.334], [2.669, 6.761, 26.758], [10.313, 8.522, 24.748], [10.312, 5.022, 24.748], [5.117, 8.241, 22.639], [10.394, 3.839, 18.529], [5.931, -0.367, 23.137], [3.669, 3.24, 20.335], [2.341, 5.012, 24.945], [7.45, 3.408, 20.369], [6.478, 6.763, 25.234], [7.28, 7.144, 19.583], [6.478, -0.238, 25.233], [1.335, -0.57, 22.942], [7.592, 5.012, 24.948], [10.36, 6.768, 26.704], [9.525, 5.889, 18.352], [3.814, 1.512, 26.336], [5.064, 1.519, 24.751], [5.109, 3.267, 26.706], [5.11, -0.236, 26.706], [5.062, 5.022, 24.75], [5.346, -0.697, 18.251], [4.848, 1.5, 18.796], [8.851, 3.327, 23.414], [6.386, 7.514, 20.411], [10.203, 8.583, 20.612], [8.184, 4.127, 18.589], [2.948, 0.62, 14.122], [9.11, 5.94, 13.572], [10.65, 1.086, 17.084], [1.764, 7.88, 16.967], [3.553, 5.6, 15.134], [5.51, 3.886, 20.404], [8.528, -0.377, 18.336], [5.092, 0.39, 18.533], [8.953, 9.096, 18.015], [2.215, 8.943, 16.946], [5.301, 8.232, 15.334], [3.516, 9.039, 21.483], [8.083, 0.646, 18.639], [2.678, 8.536, 20.589], [6.748, 6.433, 15.498], [10.288, 5.353, 20.832], [0.884, 1.889, 16.683], [1.627, 2.672, 16.257], [2.672, 10.008, 16.908], [2.536, 5.861, 14.654], [3.892, 0.96, 14.691], [9.254, 2.698, 20.771], [4.256, 5.298, 17.928], [5.423, 6.734, 20.784], [2.388, 7.328, 20.507], [6.389, 6.803, 23.181], [1.521, 6.108, 14.161], [9.389, 4.629, 18.465], [3.974, 4.178, 18.074], [6.026, 7.332, 15.417]]}, "run_times": ["melt and quench of 2 cells with the learned potential PET-MAD, 64 runs (180 atoms): 2,877 to 6,051 s each on 4 vCPUs (AMD EPYC, Intel Xeon).", "r²SCAN relaxation, 117 runs (180 atoms): 285 to 1,718 s each on 16 vCPUs (AMD EPYC, Intel Xeon).", "HSE06 single point, 3 runs (180 atoms): 545 to 676 s each on 16 vCPUs (AMD EPYC).", "r²SCAN relaxation, 4 runs (180 atoms): 902 to 1,943 s each on 16 vCPUs (AMD EPYC, Intel Xeon)."]}